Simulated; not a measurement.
{"formula": "ZnSe", "space_group": "P6_3mc", "property": "dielectric response", "method": {"name": "r²SCAN perturbation theory, at 0 K", "program": "dft", "known_error": "In our tests against measurements, in r²SCAN, electronic permittivities of main-group and closed-shell compounds were typically 4% too high (65 crystals), and static ones under 20 were 4% off (85, mostly measured at room temperature)."}, "notes": ["The indices and the reflectance, at normal incidence, hold well below the gap and above the vibrations, and the polarisability is by Clausius and Mossotti's relation. A single permittivity is a mean over directions, and the single index and the reflectance follow from the mean electronic permittivity. The principal indices are listed lowest first, and the birefringence is their spread.", "Tensors have x along a and y in the plane of a and b, and a Born tensor is that of the atom at its site's listed position, with a row for each direction of the field.", "The listed frequencies are harmonic, at Γ and transverse, with each degenerate set given once. Stability away from Γ wasn't calculated.", "The static permittivity is for a cell that keeps its shape, so it leaves out any part from a piezoelectric strain.", "The remaining notes are on the crystal's structure and ground state.", "The gap in r²SCAN is typically 20 to 30% too narrow, by our tests."], "structure": {"cell": {"a": 4, "c": 6.57}, "sites": [["Zn", "2b", "1/3", "2/3", 0], ["Se", "2b", "1/3", "2/3", 0.374]], "relaxed_in": "r²SCAN", "starting_structure": "a measured one from the Crystallography Open Database"}, "values": {"static_permittivity": 9.26, "electronic_permittivity": 6.29, "ionic_permittivity": 2.96, "refractive_index": 2.51, "principal_refractive_indices": [2.501, 2.501, 2.524], "birefringence": 0.023, "reflectance_below_the_gap": 0.185, "electronic_polarisability_Å3_per_formula_unit": 6.94, "static_permittivity_tensor": [[9.09, 0, 0], [0, 9.09, 0], [0, 0, 9.59]], "electronic_permittivity_tensor": [[6.26, 0, 0], [0, 6.26, 0], [0, 0, 6.37]], "born_charges_e": [{"site": "Zn", "mean": 2.03, "tensor": [[1.99, 0, 0], [0, 1.99, 0], [0, 0, 2.1]]}, {"site": "Se", "mean": -2.03, "tensor": [[-1.99, 0, 0], [0, -1.99, 0], [0, 0, -2.1]]}], "infrared_active_frequencies_cm-1": [203, 206], "permittivity_that_each_adds": [1.07, 1.89], "other_optical_frequencies_cm-1": [55, 173, 202, 214], "highest_polar_longitudinal_frequency_cm-1": 249}, "measured": ["Measured on ZnSe (phase not stated): electronic permittivity 5.9 (optical dielectric constant).", "Measured on ZnSe (F-43m): electronic permittivity 5.9.", "Measured on ZnSe (cubic, F-43m): electronic permittivity 5.9.", "Measured on ZnSe (zinc blende, F-43m): highest zone-centre phonon 205 cm⁻¹ (powder, 300 K, Raman scattering).", "Measured on ZnSe (zincblende, F-43m): highest zone-centre phonon 207 cm⁻¹ (Raman scattering).", "Measured on ZnSe (cubic, F-43m): refractive index 2.6 (single crystal, at 633 nm).", "Measured on ZnSe (zincblende, F-43m): refractive index 2.43 (at 1400 nm, 300 K).", "Measured on ZnSe (zincblende, F-43m): refractive index 2.66 (wavelength within 546-633 nm).", "Measured on ZnSe (F-43m): static permittivity 8.8 (0 K, low-frequency capacitance).", "Measured on ZnSe (F-43m): static permittivity 9.1 (clamped).", "Measured: zone-centre LO phonon 31.8 meV, or 256 cm⁻¹ (wurtzite, 4 K).", "Measured: zone-centre LO phonon 31.8 meV (wurtzite, 4 K)."], "ground_state": {"method": "r²SCAN", "program": "dft", "energy_above_hull_meV_per_atom": 0, "magnetic_order": "none"}, "notes_on_the_results": {"notes": ["Of the 2.96 that the ions add to the mean permittivity, 1.89 comes from the vibration at 206 cm⁻¹ (kinetic energy 55% Zn and 45% Se) and 1.07 from that at 203 cm⁻¹ (55% Zn and 45% Se). The polar vibrations' mean frequency, weighted by what each adds and taken over inverse squares, is 205 cm⁻¹.", "The lowest optical vibration's kinetic energy is 52% Zn and 48% Se, and the highest one's 66% Se and 34% Zn."]}, "run_times": {"this_property": ["r²SCAN DFPT Γ-point phonons, permittivity and Born charges with their ground state (4 atoms, 196 k-points, 600-point k-mesh for the field's response in a reduced basis): 88 s on 4 vCPUs (AMD EPYC)."]}}